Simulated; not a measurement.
{"formula": "C12H12AgK5N2O22S4", "space_group": "P-1", "property": "band gap under pressure", "method": {"name": "r²SCAN+rVV10, from cells of slightly less and more volume with the shape and atoms relaxed, at 0 K", "program": "dft", "known_error": "In our tests of r²SCAN on nine mostly stiff crystals without moments, the gap's dE/d ln V was on average 1.0 eV from the measured one and its dE/dP 7 meV per GPa, though a soft crystal's error per GPa can be many times that."}, "notes": ["The remaining notes are on the crystal's structure and ground state.", "r²SCAN+rVV10 puts Cu's and Ag's filled d levels too high, so such a compound's gap is typically 0.8 to 1.5 eV too narrow, and can close."], "caution": "Some of these results are doubtful; see the notes after them.", "values": {"gap_slope_with_pressure_meV_per_GPa": null, "gap_slope_with_log_volume_eV": null, "least_direct_gap_slope_with_log_volume_eV": null, "hydrostatic_bulk_modulus_GPa": 28.0}, "structure": {"cell": {"a": 6.926, "b": 8.982, "c": 11.032, "alpha": 87.51, "beta": 84.58, "gamma": 77.68}, "sites": [["K", "1a", 0, 0, 0], ["K", "2i", 0.2406, -0.0082, 0.5296], ["K", "2i", 0.4131, 0.1178, 0.1944], ["Ag", "1c", 0, 0.5, 0], ["C", "2i", 0.2253, 0.5409, 0.598], ["C", "2i", 0.2182, 0.595, 0.7129], ["C", "2i", 0.3231, 0.3906, 0.5721], ["C", "2i", 0.312, 0.501, 0.805], ["C", "2i", 0.4054, 0.282, 0.6657], ["C", "2i", 0.3957, 0.3513, 0.7833], ["O", "2i", 0.0404, 0.1662, 0.3484], ["O", "2i", 0.0427, 0.2494, 0.1346], ["O", "2i", 0.0843, 0.808, 0.3645], ["O", "2i", 0.116, 0.593, 0.1596], ["O", "2i", 0.2158, 0.874, 0.7748], ["O", "2i", 0.2653, 0.4427, 0.3713], ["O", "2i", 0.3065, 0.8355, 0.1282], ["O", "2i", 0.3601, 0.1193, 0.9252], ["O", "2i", 0.4295, 0.2184, 0.4192], ["O", "2i", 0.4786, 0.1429, 0.651], ["O", "2i", 0.4625, 0.3327, 1.0111], ["N", "2i", 0.3388, 0.3485, 0.4488], ["H", "2i", 0.2057, 0.5106, 0.1981], ["H", "2i", 0.1706, 0.8392, 0.2981], ["H", "2i", 0.1577, 0.6136, 0.526], ["H", "2i", 0.0598, 0.7144, 0.335], ["H", "2i", 0.192, 0.6721, 0.1377], ["H", "2i", 0.3209, 0.5467, 0.8935], ["S", "2i", 0.0789, 0.7766, 0.7529], ["S", "2i", 0.4816, 0.2337, 0.9078]], "relaxed_in": "r²SCAN+rVV10", "starting_structure": "a measured one from the Crystallography Open Database"}, "ground_state": {"method": "r²SCAN+rVV10", "program": "dft", "energy_above_hull_meV_per_atom": 274, "band_gap_eV": 2.09, "magnetic_order": "none"}, "notes_on_the_results": {"notes": ["With 2% less and more volume (steps of 0.02 in ln V), and the shape and atoms relaxed, the pressure changes by +0.60 and −0.52 GPa, which is a bulk modulus of 28.0 GPa. Each 1% of volume changes a by 0.49%, b by 0.38% and c by 0.19%, and the angles too.", "The r²SCAN+rVV10 gap changes by −26 meV when squeezed and by +16 meV when stretched. Those make no single slope. The squeezed side alone gives a dE/d ln V of 1.29 eV and the stretched side 0.80, and neither counts as a result.", "The least direct gap changes by −27 meV when squeezed and by +18 meV when stretched. Those make no single slope. The squeezed side alone gives a dE/d ln V of 1.37 eV and the stretched side 0.88, and neither counts as a result.", "The remaining notes are on the crystal's structure and ground state.", "Its volume ends 8% smaller than in the measured structure from which it began."]}, "run_times": {"this_property": ["r²SCAN+rVV10 relaxation in a fixed cell, 11 runs (58 atoms, 72 k-points): from 46 s (5 steps) to 5.2 min (9 steps) on 16 vCPUs, summing to 25 min.", "r²SCAN+rVV10 single point with band energies, 3 runs (58 atoms, 18 k-points): from 16 s (bands at 38 k-points) to 50 s (bands at 51 k-points) on 16 vCPUs, summing to 91 s.", "Together these used 7.2 vCPU-hours."]}}